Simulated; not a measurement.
{"formula": "CuGaGeS4", "space_group": "I-4", "property": "second-order optical susceptibility", "method": {"name": "r²SCAN perturbation theory to third order, for the electrons at low frequency with the ions held", "program": "The DFT code, with our own scripts for the figures over directions", "known_error": "In our tests on 17 crystals with gaps over 1.5 eV in r²SCAN, a main entry was typically 15% from the one measured with infrared light and at worst 3 times it, in NaNO₂, and small entries were far rougher."}, "notes": ["The response has local fields but no excitons, and keeps r²SCAN's own gap, which is about 1.9 eV on its k-mesh, though a mesh can miss the band edges.", "d is half of χ⁽²⁾, in Voigt's notation with x, y and z along a, b and c. Symmetry, and Kleinman's at low frequency, gives the entries that aren't listed, and all change sign in the inverted crystal.", "A powder's d is Kurtz and Perry's root mean square over orientations, which ignores phase matching. The largest d is a size, without its sign.", "Miller's ratio is the powder's d over the cube of the mean linear susceptibility.", "Copper's filled 3d levels lie too high in r²SCAN, which often makes the gap far too narrow, so the electrons' response may be several times too large.", "The remaining notes are on the crystal's structure and ground state.", "r²SCAN puts Cu's and Ag's filled d levels too high, so such a compound's gap is typically 0.6 to 1.1 eV too narrow, and can close."], "structure": {"cell": {"a": 5.246, "c": 10.254}, "sites": [["Cu", "2a", 0, 0, 0], ["Ga", "2c", 0, 0.5, 0.25], ["Ge", "2b", 0, 0, 0.5], ["S", "8g", 0.2367, 0.2533, 0.6278]], "relaxed_in": "r²SCAN", "starting_structure": "a calculated one, made by putting other elements into a structure from the Materials Project or the Crystallography Open Database and relaxing it with the learned potential PET-OMat"}, "values": {"powder_d_pm_per_V": 20.2, "largest_d_with_pump_and_harmonic_polarised_alike_pm_per_V": 27.6, "light_polarised_for_that_d": "at θ = 55° from z and φ = 36° from x", "d_pm_per_V": {"d14": 22.6, "d31": 7.6}, "refractive_indices_for_light_polarised": {"across c": 2.671, "along c": 2.614}, "miller_ratio_pm_per_V": 0.092}, "ground_state": {"method": "r²SCAN", "program": "dft", "energy_above_hull_meV_per_atom": 2, "magnetic_order": "none"}, "run_times": {"this_property": ["r²SCAN DFPT Raman tensors and χ⁽²⁾ with their ground state (7 atoms, 5×5×5 k-mesh, further k-points of its own for the field's response): 2.5 min on 16 vCPUs (AMD EPYC)."]}}